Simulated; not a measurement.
{"formula": "BH3Se", "space_group": "Pmc2_1", "property": "refractive index and optical absorption", "method": {"name": "r²SCAN+rVV10 by independent particles, moved to HSE06's gap, without excitons, local fields, phonons or spin–orbit coupling", "program": "dft", "known_error": "In our tests on 54 crystals with direct gaps over 1.2 eV, it missed the refractive index measured below the gap by 3% on average, while Abbe numbers were about a quarter too high, and absorption near the edge was often only half the measured."}, "notes": ["Local fields would lower the index and the absorption most for light polarised perpendicular to its chains.", "Coordinates of k are in the reciprocal axes of the conventional cell.", "The remaining notes are on the crystal's structure and ground state.", "The gap in r²SCAN+rVV10 is typically 20 to 30% too narrow, by our tests."], "values": {"refractive_index_at_long_wavelengths": 1.87, "electronic_permittivity": 3.51, "refractive_index_at_589_nm": 1.91, "refractive_index_at_589_nm_by_polarisation": {"along a": 2.08, "along b": 1.84, "along c": 1.82}, "birefringence_at_long_wavelengths": 0.237, "birefringence_at_589_nm": 0.262, "abbe_number": 31, "onset_of_direct_absorption_at_1_per_μm_eV": 5.53, "onset_above_band_gap_eV": 0.02, "onset_of_direct_absorption_at_10_per_μm_eV": 5.91, "direct_absorption_at_589_nm_per_μm": 0, "efficiency_of_an_ideal_solar_cell_0.5_μm_thick_by_direct_absorption_percent": 0.0}, "structure": {"cell": {"a": 3.262, "b": 6.983, "c": 5.451}, "sites": [["B", "2a", 0, 0.2073, 0], ["H", "2a", 0, 0.0363, 0.0068], ["H", "2a", 0, 0.2926, 0.1905], ["H", "2b", 0.5, 0.4895, 0.8397], ["Se", "2b", 0.5, 0.2829, 0.7834]], "relaxed_in": "r²SCAN+rVV10", "starting_structure": "a calculated one from the Open Quantum Materials Database"}, "ground_state": {"method": "r²SCAN+rVV10", "program": "dft", "energy_above_hull_meV_per_atom": 9, "magnetic_order": "none"}, "notes_on_the_results": {"notes": ["Every transition is moved up by 0.79 eV, which makes the least direct gap 5.52 eV, as in HSE06. That is also its band gap, to within 0.02 eV.", "The transition across r²SCAN+rVV10's least direct gap, at a point near k = (0, 0.01, 0.47), is allowed: its Kane energy 2|p|²/m is 1.61 eV, as a mean over polarisations (0.00 along a, 0.76 along b and 4.1 along c). That is summed over the 2 transitions within about 0.03 eV of the lowest. Another strong transition lies only 0.06 eV higher, and isn't counted.", "Some polarisation reaches 1 per μm at 5.52 eV, and at 5.82 eV all of them do, a spread of 0.30 eV. By axis, it is first reached at 5.82 eV along a, 5.57 eV along b and 5.52 eV along c.", "Up to 13 eV, the mean ε₂, smoothed by 0.1 eV, has peaks of 5.0 at 6.5 eV, 5.5 at 8.1 eV, 5.7 at 9.4 eV and 5.5 at 10.5 eV.", "The onsets share the error of HSE06's gap. In our tests on crystals other than halides to which it gave 4 to 6 eV, HSE06 missed 14 measured band gaps by 0.4 eV on average, nearly always too narrow, and 28 edges of absorption by as much, either way.", "The remaining notes are on the crystal's structure and ground state.", "The crystal's relaxation began in space group P2_1 with 10 atoms in the primitive cell, and ended within 0.03 Å of the higher symmetry of space group Pmc2_1.", "The crystal lies 9 meV per atom above another structure of this formula, one from Alexandria in space group Pmc2_1 too but with its atoms arranged differently."]}, "run_times": {"this_property": ["HSE06 single point with band energies (10 atoms, 54 k-points, bands at 8 k-points): 13 s on 16 vCPUs (Intel Xeon).", "r²SCAN+rVV10 single point with independent-particle optics (10 atoms, 144 k-points, 72-point k-mesh for the optics, 51 bands, k·p interpolation between the k-points): 34 s on 4 vCPUs (Intel Xeon).", "r²SCAN+rVV10 single point with independent-particle optics (10 atoms, 144 k-points, 1 k-point for the optics, 19 empty bands): 24 s on 4 vCPUs (Intel Xeon).", "Together these used 7.3 vCPU-minutes."]}}